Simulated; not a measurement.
{"formula": "NaSrInI4", "space_group": "Imma", "property": "relaxed structure and formation energy", "method": {"name": "r²SCAN+rVV10", "program": "our DFT code"}, "notes": ["A learned potential took the relaxation's first steps, and DFT finished it. No distortion of lower symmetry was looked for, except any that an order of spins or orbitals brings, so the crystal may be unstable against one.", "The values with spin–orbit coupling rest on a further run, with no atom moved. All the others leave it out. In our tests on six compounds, our DFT code and VASP differed by 0.01 eV per atom on average in the coupling's effect on the formation energy.", "The hull is built from a list of measured and predicted phases of these elements, in the same method. Most of those were relaxed by a learned potential and then loosely by DFT, which in a few left the potential's cell as it was.", "A label such as I1 counts that element's sites, in the structure's order.", "The formation energy is relative to bcc Na, fcc Sr (ferromagnetic in r²SCAN+rVV10, unlike the real metal; the moments lower that metal by about 8 meV per Sr atom), fcc In and solid I₂.", "Our list of phases has no other structure of this formula, so none was compared.", "The gap of a halide in r²SCAN+rVV10 is typically 25 to 35% too narrow, by our tests."], "caution": "Some of these results are doubtful; see the notes after them.", "structure": {"cell": {"a": 10.713, "b": 10.365, "c": 10.425}, "sites": [["Na", "4c", 0.25, 0.25, 0.25], ["Sr", "4a", 0, 0, 0], ["In", "4e", 0, 0.25, 0.593], ["I", "8h", 0, 0.0594, 0.3025], ["I", "8i", 0.1898, 0.25, -0.0446]], "relaxed_in": "r²SCAN+rVV10", "before_relaxation": {"source": "a calculated one from the Alexandria database", "space_group": "Imma", "cell": {"a": 9.867, "b": 9.873, "c": 14.136}, "sites": [["Na", "4c", 0.25, 0.25, 0.25], ["Sr", "4a", 0, 0, 0], ["In", "4e", 0, 0.25, 0.6373], ["I", "8h", 0, 0.03, 0.2323], ["I", "8i", 0.226, 0.25, 0.0112]]}}, "values": {"formation_energy_eV_per_atom": -1.342, "energy_above_hull_meV_per_atom": 61, "cohesive_energy_eV_per_atom": 2.99, "band_gap_eV": 2.59, "gap_is_direct": false, "least_direct_gap_eV": 3.2, "density_g_per_cm3": 4.21, "volume_Å3_per_atom": 41.35, "magnetic_order": "none", "formation_energy_with_spin_orbit_eV_per_atom": -1.325, "band_gap_with_spin_orbit_eV": 2.54, "least_direct_gap_with_spin_orbit_eV": 3.13, "dimensions_of_bonding": 3, "is_polar": false, "nearest_neighbours_Å": {"Na–I": 3.14, "Sr–I": 3.21, "In–I": 3.36}, "neighbours": {"Na": "6 I (2 at 3.14 and 4 at 3.37 Å) [NaI₆ octahedron, angles 72 to 108°]", "Sr": "6 I (2 at 3.21 and 4 at 3.33 Å) [SrI₆ octahedron, angles 75 to 105°]", "In": "6 I (2 at 3.36, 2 at 3.39 and 2 at 3.62 Å) [2 more I at 4.29 Å]", "I1": "1 Sr at 3.21 Å, 2 Na at 3.37 Å and 2 In at 3.39 and 3.62 Å", "I2": "1 Na at 3.14 Å, 2 Sr at 3.33 Å and 1 In at 3.36 Å"}, "lowest_mixture_of_other_formulas": [{"formula": "SrI2", "space_group": "Pnma", "share_of_atoms": 0.429, "formation_energy_eV_per_atom": -1.944, "structure_is_from": "the Materials Project"}, {"formula": "InI", "space_group": "Cmcm", "share_of_atoms": 0.286, "formation_energy_eV_per_atom": -0.522, "structure_is_from": "the Materials Project"}, {"formula": "NaI", "space_group": "Fm-3m", "share_of_atoms": 0.286, "formation_energy_eV_per_atom": -1.472, "structure_is_from": "the Materials Project"}], "energy_above_that_mixture_meV_per_atom": 61}, "notes_on_the_results": {"notes": ["The crystal's relaxation moved far from the starting structure.", "Through its 6 I, Na shares faces with 2 In, edges with 2 Na and 4 Sr, and corners with 4 In. Through its 6 I, Sr shares edges with 4 Na and 2 Sr, and corners with 8 In. Through its 6 I, In shares faces with 2 Na, edges with 2 In, and corners with 4 Na and 8 Sr.", "No moments survive from a start with parallel spins.", "The band gap is indirect, from the zone-boundary point k = (0.5, 0.5, 0) to a point near k = (0, 0, 0.27). The least direct gap lies at a point near k = (0.37, 0.25, 0.34). Here k is in the reciprocal axes of the conventional cell."], "on_the_method": {"known_error": "On compounds with a large volume per atom in our tests, it missed measured formation enthalpies by 0.06 eV per atom and volumes by 1.7% on average. Its competing phases and elements may have used any of our builds. Put on one zero, their energies agreed within 0.13 meV per atom in nine of ten, but about one magnetic run in fifty ended in another state."}}, "run_times": {"relaxation_and_ground_state": ["The learned potential PET-MAD, first guess at the structure, which DFT may not use (14 atoms): 17 s on 4 vCPUs (AMD EPYC).", "Our DFT code, r²SCAN+rVV10 single point, 2 runs (14 atoms, 16 k-points): 15 s and 27 s (spin-polarised) on 4 vCPUs (Intel Xeon).", "Our DFT code, r²SCAN+rVV10 relaxation, 3 runs (14 atoms): from 8 s (3×3×3 k-mesh, 3 steps) to 36 s (16 k-points, 14 steps) on 16 vCPUs (Intel Xeon), summing to 57 s.", "Our DFT code, r²SCAN+rVV10 single point with band energies, 3 runs (14 atoms, 3×3×3 k-mesh): from 14 s (bands at 15 k-points) to 20 s (bands at 39 k-points) on 16 vCPUs (Intel Xeon), summing to 50 s.", "Our DFT code, r²SCAN+rVV10+SOC single point with band energies (14 atoms, 16 k-points, bands at 13 k-points): 32 s on 16 vCPUs (Intel Xeon).", "Together these used 41 vCPU-minutes."]}}